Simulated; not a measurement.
{"formula": "Th7Co3", "space_group": "P6_3mc", "property": "orbital make-up of the electronic states", "method": {"name": "r²SCAN, with Löwdin's projections of the states", "program": "our DFT code", "known_error": "In our tests on 61 crystals, our DFT code and VASP agreed within 0.05 eV on a centre and 1 point on a share nine times in ten, but another choice of orbitals often changes a share by 10 to 60% of itself, and typically moves a centre by 0.1 eV, or by 0.3 for an early metal's d and 0.7 for a metal's p."}, "notes": ["Our DFT code projects the states on free atoms' orbitals, made orthogonal by Löwdin's method, and our own script averages over energy, so counts and shares are approximate.", "A shell's centre is the mean energy of the middle 80% of its filled states, over all its element's atoms, and its marks are the means around their 10% and 90% points. Its count includes its share of the bonds, so a formally empty shell has one too.", "Energies are from the Fermi level, and states are counted down to −12 eV, or −17 for Th 6d. A shell may have gaps between its marks, so its centre is a mean and needn't be a level. Weight in a distant band can pull a mark far out, and the centre too.", "Densities of states are of both spins, and are converged to about 5%, except beside narrow peaks and in dips. Those at the Fermi level are averaged over about 0.1 eV, so beside a steep edge they take in its tail.", "The rest of the states lies in shells that aren't named, such as most elements' outer s, or in no orbital, as between the atoms. Most metals' empty p shells aren't projected on, so their neighbours' counts and shares take in part of that weight.", "The d shell of Th is wide enough to take in part of the neighbours' states, so its weight in the filled states and at the Fermi level can be too high.", "The f shell of Th is empty in the free atom, so its count is mixed in from other states, and its weight in the filled states and at the Fermi level depends much on the projection.", "These states are calculated without spin–orbit coupling, which would split Th 5f and Th 6d."], "structure": {"cell": {"a": 9.696, "c": 6.206}, "sites": [["Th", "2b", "1/3", "2/3", 0], ["Th", "6c", 0.1254, 0.8746, 0.2031], ["Th", "6c", 0.4557, 0.5443, 0.5056], ["Co", "6c", 0.184, 0.816, 0.7481]], "relaxed_in": "r²SCAN", "starting_structure": "a measured one from the Crystallography Open Database"}, "values": {"filled_shells": {"Th 6d": {"electrons_per_atom": 2.9, "centre_eV": -1.86, "lower_mark_eV": -3.3, "upper_mark_eV": -0.4}, "Th 5f": {"electrons_per_atom": 0.5, "centre_eV": -1.29, "lower_mark_eV": -2.6, "upper_mark_eV": -0.2}, "Co 3d": {"electrons_per_atom": 7.9, "centre_eV": -1.87, "lower_mark_eV": -2.7, "upper_mark_eV": -1.0}}, "states_at_the_fermi_level_per_eV_per_atom": 1.11, "mean_states_per_eV_per_atom_in_ranges_from_the_fermi_level": {"−1.5 to 0 eV": 1.11, "−0.3 to 0 eV": 0.98, "0 to 0.3 eV": 1.09, "0 to 1.5 eV": 1.31}, "shares_at_the_fermi_level_percent": {"Th 6d": 54, "Th 5f": 20, "Co 3d": 15, "the rest": 11}, "states_at_the_fermi_level_per_eV_per_atom_of_its_element": {"Th 6d": 0.86, "Th 5f": 0.32, "Co 3d": 0.57}}, "ground_state": {"method": "r²SCAN", "program": "our DFT code", "energy_above_hull_meV_per_atom": 0, "magnetic_order": "none"}, "notes_on_the_results": {"notes": ["Within 1.5 eV of the Fermi level the density of states, per eV and atom and averaged over about 0.1 eV, is highest (2.10) at the lower end of that range. Within 1.5 eV of the Fermi level it is lowest (0.87) at −0.15 eV."]}, "run_times": {"this_property": ["Our DFT code, r²SCAN single point with density of states (20 atoms, 150 k-points, 704-point k-mesh for the density of states): 1.9 min on 16 vCPUs (AMD EPYC)."]}}